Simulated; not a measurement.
{"formula": "Fr2KLaF6", "space_group": "Fm-3m", "property": "spin–orbit splittings at the band edges", "method": {"name": "r²SCAN with spin–orbit coupling", "program": "dft", "known_error": "In our tests on 11 semiconductors with no atom heavier than tellurium, r²SCAN's split-off energies were typically 5% under the measured ones (in Carrier and Wei, arXiv:cond-mat/0403409), while its gaps are usually too narrow, and its spin splittings have had only one test against measurement (Sakano et al., arXiv:1205.3005)."}, "notes": ["The bands, and so the gap, were made self-consistent with spin–orbit coupling, with no atom moved.", "The crystal has an inversion, which with time reversal keeps every level twofold, so no band's spins are split.", "The remaining notes are on the crystal's structure and ground state.", "Nearly all the compounds of Fr from which the hull is built are copies of like elements' compounds, so a missing competing phase is likelier than usual.", "The gap of a halide in r²SCAN is typically 25 to 35% too narrow, by our tests."], "values": {"r²SCAN_gap_without_the_coupling_eV": 6.63, "r²SCAN_gap_with_the_coupling_eV": 6.57, "valence_top_at": "Γ", "conduction_bottom_at": "Γ", "valence_spin_splitting_meV": 0, "valence_spin_splitting_coefficient_α_eV_Å": 0, "conduction_spin_splitting_meV": 0, "conduction_spin_splitting_coefficient_α_eV_Å": 0}, "structure": {"cell": {"a": 9.76}, "sites": [["Fr", "8c", 0.25, 0.25, 0.25], ["K", "4a", 0, 0, 0], ["La", "4b", 0.5, 0.5, 0.5], ["F", "24e", 0.2627, 0, 0]], "relaxed_in": "r²SCAN", "starting_structure": "a guess, made by putting other elements into another crystal's structure, with its cell estimated from like compounds, by learned potentials and a fit to DFT's volumes"}, "ground_state": {"method": "r²SCAN", "program": "dft", "energy_above_hull_meV_per_atom": 15, "magnetic_order": "none"}, "notes_on_the_results": {"notes": ["Without the coupling, the valence edge at X has three levels within 26 meV. With it, the second pair of levels there lies 7.7 meV lower than the first, and the third 216 meV lower. The closest fit to one threefold level has a split-off energy of 211 meV. That doesn't count as a value, since without the coupling another level lies only 275 meV beyond them, and may be among those pairs.", "Without the coupling, the conduction edge isn't a threefold level that lies clear of the other bands, so it gets no split-off energy."]}, "run_times": {"this_property": ["r²SCAN+SOC single point with band energies (10 atoms, 4×4×4 k-mesh, with a search for the band edges over many further k-points): 63 s on 16 vCPUs (Intel Xeon)."]}}